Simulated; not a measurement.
{"title": "The residual resistivity of CuAl2 (θ phase) with Ni on sites of Cu, 24.8 for each 100 of all its sites, which is 74% of its Cu sites", "composition, at.%": {"Cu": 8.6, "Al": 66.7, "Ni": 24.8}, "the perfect crystal": "CuAl2 (θ phase), I4/mcm (140)", "series": ["The residual resistivity of CuAl2 (θ phase) with Ni on sites of Cu", "The residual resistivity of CuAl2 (θ phase) with defects, about 25 for each 100 of all the crystal's sites", "The residual resistivity of aluminides with Ni on sites of the other element, about 25 for each 100 of all the crystal's sites"], "method": "The Kubo–Greenwood formula, summed by our own script on the levels and velocities of plane-wave PAW DFT in VASP 6.6.1, in r²SCAN, PBEsol and LDA, all on structures that PBEsol relaxed at 400 eV on 2×2×2 k-points. Each method has one self-consistent run on each cell, on 8 other inequivalent k-points, at 400 eV, with a Gaussian smearing of 0.1 eV and the PBE PAW datasets Al, Ni and Cu. These cells have no spin, since PBEsol, begun with parallel moments, had kept none over 0.15 μB by the end of its relaxation, though its iterations can lose weak ones. A periodic cell conducts perfectly by itself, so each one's conductivity, as a mean over directions, was summed with an added scattering rate η of 0.1 to 0.5 eV (a Lorentzian's half width), and fitted to 1/(ρ + aη) + cη. The result is the cells' mean ρ, and the extrapolation is our own. The atoms are at rest, so it leaves out phonons, as well as grain boundaries, surfaces, spin–orbit coupling and localisation beyond the cell.", "structures found by": "Three supercells of different shapes each had 70 Cu and 140 Al sites. In each, 52 random Cu atoms were replaced by Ni. Each cell was shaken and relaxed on the learned potential PET-MAD, and PBEsol then relaxed its atoms and its cell. The disorder is frozen in, and wasn't annealed. We didn't calculate whether the crystal would hold so much, or would hold it in this form, so a real film may instead have other defects, clusters or a second phase.", "our tests": "We compared about 680 of our results with about 3 defects for each 100 sites, in PBEsol, with the dilute limit by another method and program, which they needn't match exactly. In hosts with ample carriers, about 530 defects with no spin gave a median of 0.99 times that limit, with four fifths between 0.78 and 1.22 times, and all between 0.3 and 2.5. Another 70 weak scatterers, whose limit is under 5 µΩ·cm, gave 0.8 to 2.3 times, and 34 that were run with spin 0.2 to 1.9. In semimetals and other hosts with few carriers, 46 gave 0.1 to 3.3 times. That leaves out the cases that we call unresolved and ten whose guests lay in another place, and no larger amount was compared. The functionals share these errors, so their spread is no bound on them.", "lab check": "This method narrowly passed its lab check on crystals. r²SCAN (or PBEsol, for three with moments) was off by a factor of 1.32 on average, where our limit for passing is 1.35, against the measured residual resistivities of 21 crystals with 2 to 26% of vacancies or solutes. It gave 0.6 to 1.3 times the measured value, but 3.5 times for one nitride whose perfect crystal is unstable. It put in the right order all ten pairs that differ only in amount, and whose measured values differ by over 20%. None had interstitials or exchanged atoms, and none was of NiAl, TiN, Ru, Mo, Rh or Ir.", "doubts": ["The perfect crystal should give zero, but gives 0.77 µΩ·cm in r²SCAN, 0.72 µΩ·cm in PBEsol and 0.66 µΩ·cm in LDA, as the fit can take low transitions between a crystal's own bands for scattering. This value may be too high by about as much.", "Some of these results are doubtful; see the notes after them."], "the methods' range, as % of their mean": 6, "each element's rough share of the states at the Fermi level within the atoms' spheres, in r²SCAN, %": {"Cu": 10, "Al": 35, "Ni": 56}, "the first cell": {"vectors, Å": [[-11.747, -5.85, 4.731], [-5.887, 11.726, -4.734], [-2.965, -8.884, -12.02]], "atoms, Å": [["Al", -16.7, -2.01, -9.62], ["Al", -15.73, -6.87, -7.27], ["Al", -15.71, -4.95, -9.63], ["Al", -16.72, -3.99, -7.26], ["Al", -13.76, 0.89, -11.94], ["Al", -12.8, -3.94, -9.61], ["Al", -12.78, -2.08, -11.95], ["Al", -13.78, -1.03, -9.63], ["Al", -4.95, -7.88, -9.59], ["Al", -9.77, -1.07, -11.95], ["Al", -9.81, 0.88, -14.35], ["Al", -10.77, 1.92, -11.94], ["Al", -13.73, -4.99, -7.27], ["Al", -12.71, -9.85, -4.87], ["Al", -12.72, -7.86, -7.29], ["Al", -13.72, -6.85, -4.85], ["Al", -10.78, -2.08, -9.62], ["Al", -9.84, -6.85, -7.27], ["Al", -9.77, -4.95, -9.6], ["Al", -10.83, -3.98, -7.26], ["Al", -7.86, 0.91, -11.97], ["Al", -6.87, -3.99, -9.61], ["Al", -6.88, -2.02, -11.98], ["Al", -7.9, -1.07, -9.61], ["Al", -7.82, -4.99, -7.22], ["Al", -12.69, 1.92, -9.61], ["Al", -6.83, -7.86, -7.23], ["Al", -7.79, -6.8, -4.83], ["Al", -4.94, -2.04, -9.59], ["Al", -9.81, 4.82, -11.97], ["Al", -3.96, -5.0, -9.59], ["Al", -4.89, -3.97, -7.23], ["Al", -10.89, -7.82, -4.85], ["Al", -15.73, -0.99, -7.25], ["Al", -15.74, 0.86, -9.6], ["Al", -16.72, 1.92, -7.18], ["Al", -13.8, 0.94, -7.17], ["Al", -12.72, -3.95, -4.84], ["Al", -12.76, -2.07, -7.25], ["Al", -13.76, -0.97, -4.8], ["Al", -10.77, 3.87, -9.55], ["Al", -9.74, -1.04, -7.24], ["Al", -9.76, 0.93, -9.59], ["Al", -10.79, 1.98, -7.22], ["Al", -1.97, -4.93, -7.22], ["Al", -6.89, 1.93, -9.6], ["Al", -6.89, 3.86, -11.95], ["Al", -7.85, 4.84, -9.55], ["Al", -10.8, -2.02, -4.76], ["Al", -9.83, -6.82, -2.43], ["Al", -9.83, -4.98, -4.8], ["Al", -10.82, -3.94, -2.47], ["Al", -7.86, 0.93, -7.16], ["Al", -6.81, -3.95, -4.79], ["Al", -6.84, -2.04, -7.19], ["Al", -7.81, -0.98, -4.79], ["Al", -16.71, -1.96, -4.79], ["Al", -3.89, -1.05, -7.2], ["Al", -15.68, -4.94, -4.84], ["Al", -4.9, 1.96, -7.17], ["Al", -4.88, -1.98, -4.82], ["Al", -9.8, 4.89, -7.18], ["Al", -3.92, -4.91, -4.82], ["Al", -4.88, -3.95, -2.42], ["Al", -13.74, -4.9, -2.47], ["Al", -18.65, 1.91, -4.82], ["Al", -12.75, -7.85, -2.48], ["Al", -1.97, -1.04, -4.8], ["Al", -10.84, -7.82, -0.08], ["Al", -15.69, -0.97, -2.44], ["Al", -15.72, 0.94, -4.84], ["Al", -16.74, 1.92, -2.42], ["Al", -7.81, -4.95, -2.45], ["Al", -12.73, 1.97, -4.84], ["Al", -12.72, 3.89, -7.14], ["Al", -13.72, 4.94, -4.82], ["Al", -13.7, 0.9, -2.44], ["Al", -12.76, -3.94, -0.07], ["Al", -12.74, -1.97, -2.45], ["Al", -13.71, -0.99, -0.05], ["Al", -10.82, 3.91, -4.73], ["Al", -9.82, -0.95, -2.46], ["Al", -9.77, 0.92, -4.74], ["Al", -10.83, 1.93, -2.45], ["Al", -7.85, 6.82, -7.12], ["Al", -6.81, 1.92, -4.76], ["Al", -6.84, 3.91, -7.16], ["Al", -7.86, 4.89, -4.75], ["Al", -10.86, -1.94, -0.04], ["Al", -15.74, 4.97, -2.41], ["Al", -9.88, -4.96, -0.05], ["Al", -10.83, -3.91, 2.36], ["Al", -7.81, 0.92, -2.42], ["Al", -6.78, -3.94, -0.05], ["Al", -6.82, -1.97, -2.44], ["Al", -7.78, -0.9, -0.02], ["Al", -4.87, 3.86, -4.81], ["Al", -3.92, -1.03, -2.41], ["Al", -3.92, 0.96, -4.81], ["Al", -4.88, 1.92, -2.4], ["Al", -1.97, 0.98, -2.37], ["Al", -6.89, 7.85, -4.77], ["Al", -1.01, -1.96, -2.38], ["Al", -2.01, -1.0, -0.01], ["Al", -13.7, 6.81, -2.36], ["Al", -12.7, 1.93, -0.02], ["Al", -12.66, 3.95, -2.4], ["Al", -16.68, -3.94, -12.0], ["Al", -4.89, -1.95, 0.02], ["Al", -9.8, 4.93, -2.41], ["Al", -9.79, 6.83, -4.74], ["Al", -10.82, 7.82, -2.39], ["Al", -13.83, -4.93, -12.01], ["Al", -12.78, -9.81, -9.65], ["Al", -9.85, 0.89, -0.02], ["Al", -13.78, -6.93, -9.63], ["Al", -7.84, 6.82, -2.35], ["Al", -6.78, 1.92, -0.02], ["Al", -6.83, 3.87, -2.37], ["Al", -10.75, -3.92, -12.02], ["Al", -16.67, 3.9, -0.01], ["Al", -3.88, 4.85, -2.37], ["Al", -15.64, 0.96, -0.04], ["Al", -7.83, -1.03, -14.37], ["Al", -10.77, -7.93, -9.61], ["Al", -15.71, -1.04, -12.02], ["Al", -9.78, -10.81, -9.62], ["Al", -10.84, -9.86, -7.28], ["Al", -7.86, -4.97, -12.0], ["Al", -6.89, -9.82, -9.64], ["Al", -3.92, 0.98, 0.02], ["Al", -7.85, -6.92, -9.61], ["Al", -16.68, -7.88, -9.65], ["Al", -3.98, -6.89, -12.03], ["Al", -12.75, -1.94, 2.36], ["Al", -4.96, -4.02, -12.02], ["Al", -13.72, -10.86, -7.31], ["Al", -18.6, -4.0, -9.63], ["Al", -18.61, -2.01, -12.06], ["Al", -19.59, -1.01, -9.61], ["Ni", -17.66, -5.94, -8.45], ["Ni", -5.91, -0.07, -10.75], ["Ni", -14.75, -2.99, -10.8], ["Ni", -14.75, -2.99, -8.4], ["Ni", -11.76, -0.08, -10.78], ["Ni", -14.69, -8.84, -3.71], ["Ni", -11.78, -5.92, -8.49], ["Ni", -11.78, -5.9, -6.06], ["Ni", -8.81, -3.03, -10.8], ["Ni", -8.82, -3.01, -8.38], ["Ni", -5.89, -5.93, -8.41], ["Ni", -5.86, -5.9, -6.02], ["Ni", -17.67, -0.05, -8.41], ["Ni", -17.67, -0.05, -6.02], ["Ni", -14.71, -2.96, -3.67], ["Ni", -8.83, 2.89, -10.77], ["Ni", -8.81, 2.89, -8.35], ["Ni", -11.79, -5.9, -3.65], ["Ni", -11.8, -5.87, -1.27], ["Ni", -8.81, -2.97, -3.61], ["Ni", -5.88, -0.03, -6.02], ["Ni", -5.85, -5.91, -3.62], ["Ni", -11.74, 5.84, -5.97], ["Ni", -2.94, -2.99, -6.02], ["Ni", -2.94, -2.97, -3.6], ["Ni", -5.91, 5.84, -8.35], ["Ni", -5.89, 5.84, -5.93], ["Ni", -14.73, 2.93, -6.0], ["Ni", -14.68, -2.94, -1.26], ["Ni", -2.94, 2.91, -3.59], ["Ni", -11.78, -0.01, -3.66], ["Ni", -11.77, -0.01, -1.25], ["Ni", -8.81, 2.92, -3.57], ["Ni", -11.8, -5.87, 1.14], ["Ni", -11.78, -5.86, 3.57], ["Ni", -5.84, -0.03, -3.61], ["Ni", -5.85, -0.02, -1.21], ["Ni", -8.85, 8.77, -5.94], ["Ni", -8.82, 8.79, -3.51], ["Ni", -17.65, -5.94, -10.88], ["Ni", -11.77, 5.87, -3.58], ["Ni", -11.75, 5.89, -1.18], ["Ni", -11.78, 0.0, 1.18], ["Ni", -14.73, -8.87, -8.43], ["Ni", -8.82, -3.01, -13.22], ["Ni", -11.77, -11.8, -8.52], ["Ni", -11.78, -11.8, -6.09], ["Ni", -8.83, -8.87, -10.81], ["Ni", -8.82, -8.87, -8.39], ["Ni", -2.96, 2.92, -1.19], ["Ni", -5.91, -5.95, -10.81], ["Ni", -8.84, 2.86, -13.18], ["Cu", -11.79, -0.08, -13.15], ["Cu", -14.7, -8.86, -6.08], ["Cu", -8.85, -8.82, -6.02], ["Cu", -14.72, 2.92, -8.4], ["Cu", -14.73, -2.97, -6.04], ["Cu", -11.78, -0.06, -8.39], ["Cu", -11.74, -0.06, -6.03], ["Cu", -8.83, -3.0, -5.99], ["Cu", -5.9, -0.04, -8.38], ["Cu", -14.72, 2.95, -3.6], ["Cu", -8.83, 2.9, -5.96], ["Cu", -8.82, -2.94, -1.22], ["Cu", -8.82, -2.93, 1.13], ["Cu", -14.68, 2.95, -1.25], ["Cu", -8.83, 2.92, -1.18], ["Cu", -11.78, -5.94, -10.85], ["Cu", -5.86, 5.86, -3.57], ["Cu", -8.85, 2.87, -15.55]]}, "notes_on_the_results": {"doubts": ["In r²SCAN, PBEsol and LDA a higher range of η moves the value by over 20%."]}, "run_times": ["relaxations with the learned potential PET-MAD, and not DFT, 4 runs (210 atoms): 23 to 43 s each on 4 vCPUs (AMD EPYC, Intel Xeon).", "PBEsol test for moments, in VASP, 3 runs (210 atoms): 1,333 to 1,894 s each on 32 vCPUs (AMD EPYC).", "PBEsol relaxation, in VASP, 4 runs (210 atoms): 405 to 3,937 s each on 32 vCPUs (AMD EPYC, Intel Xeon).", "r²SCAN single point with optical matrix elements, in VASP, 6 runs (210 atoms): 1,344 to 7,177 s each on 32 vCPUs (AMD EPYC, Intel Xeon).", "PBEsol single point with optical matrix elements, in VASP, 6 runs (210 atoms): 1,299 to 2,034 s each on 32 vCPUs (AMD EPYC, Intel Xeon).", "LDA single point with optical matrix elements, in VASP, 6 runs (210 atoms): 1,266 to 1,893 s each on 32 vCPUs (AMD EPYC, Intel Xeon)."]}